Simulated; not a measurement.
{"formula": "FeAl2Br8", "space_group": "C2/m", "property": "electric field gradients and quadrupole couplings", "method": {"name": "r²SCAN+U+rVV10 (U = 2.5 eV on Fe)", "program": "dft", "known_error": "In our tests on 74 crystals, none a known magnet or with a U, 83 quadrupole couplings lay typically 10% from the measured ones, but small ones can be far off, and in four salts with nearly degenerate d orbitals Fe's Mössbauer splittings were mostly 1.6 to 3 times too large."}, "notes": ["The gradients are for atoms at rest. Vzz is the tensor's principal value of largest size. A coupling is the size of eQVzz/h, for the isotope's tabulated quadrupole moment Q (Stone, IAEA, INDC(NDS)-0833, 2021). A site's number counts its element's sites in the structure's order.", "The gradients are those of the magnetic state, whose order, uneven filling of the orbitals or slight distortion can give a site a gradient or an asymmetry that the structure's symmetry forbids. Where it makes a site's atoms differ, the largest is given. An NQR line leaves out the hyperfine field of that order, which would split it.", "The remaining notes are on the crystal's structure and ground state.", "In our tests on five chlorides and bromides, the gap in r²SCAN with a U was up to 1.5 eV too narrow.", "r²SCAN+U+rVV10 can choose the wrong magnetic order, or give one to a crystal that really has none."], "caution": "Some of these results are doubtful; see the notes after them.", "values": {"sites": {"Fe": {"Vzz_1e21_V_per_m2": 21.1, "asymmetry": 0.25}, "Al": {"Vzz_1e21_V_per_m2": -1.46, "asymmetry": 0.3, "isotope": "27Al", "quadrupole_coupling_size_MHz": 5.18, "highest_NQR_line_MHz": 1.53}, "Br1": {"Vzz_1e21_V_per_m2": 28.5, "asymmetry": 0.56, "Vzz_axis": "towards a neighbouring Al", "isotope": "79Br", "quadrupole_coupling_size_MHz": 212, "highest_NQR_line_MHz": 112}, "Br2": {"Vzz_1e21_V_per_m2": 31.1, "asymmetry": 0.03, "Vzz_axis": "towards a neighbouring Al", "isotope": "79Br", "quadrupole_coupling_size_MHz": 232, "highest_NQR_line_MHz": 116}, "Br3": {"Vzz_1e21_V_per_m2": -23.1, "asymmetry": 0.85, "Vzz_axis": "at 89° to its shortest bond (to Al)", "isotope": "79Br", "quadrupole_coupling_size_MHz": 173, "highest_NQR_line_MHz": 96.2}}}, "structure": {"cell": {"a": 13.231, "b": 8.028, "c": 6.249, "beta": 93.05}, "sites": [["Fe", "2a", 0, 0, 0], ["Al", "4i", 0.1751, 0, 0.6261], ["Br", "4i", 0.1704, 0, 0.2521], ["Br", "4i", 0.3404, 0, 0.7363], ["Br", "8j", 0.0849, 0.2244, 0.7593]], "relaxed_in": "r²SCAN+U+rVV10 (U = 2.5 eV on Fe)", "starting_structure": "a calculated one from the Open Quantum Materials Database"}, "ground_state": {"method": "r²SCAN+U+rVV10", "program": "dft", "energy_above_hull_meV_per_atom": 4, "magnetic_order": "antiferromagnetic"}, "notes_on_the_results": {"notes": ["By Löwdin's projections, Br1's p orbital along the axis of Vzz holds 1.63 electrons, and the two across it 1.89 each on average; Br2's p orbital along the axis of Vzz holds 1.62 electrons, and the two across it 1.90 each on average; Br3's p orbital along the axis of Vzz holds 1.91 electrons, and the two across it 1.73 each on average. These counts move charge from anions to cations, so they compare only between sites with like neighbours, and to about 0.03 electron. In our tests such counts followed large changes of a gradient, but not always those of about 10%.", "Where the asymmetry is near 1, Vzz's sign and axis say little.", "The remaining notes are on the crystal's structure and ground state.", "The crystal's relaxation moved far from the starting structure.", "The electrons with a U may settle in several states, and this is the lowest that a search found in this cell."]}, "run_times": {"this_property": ["r²SCAN+U+rVV10 single point with electric field gradients (22 atoms, 72 k-points, spin-polarised): 59 s on 16 vCPUs (Intel Xeon).", "r²SCAN+U+rVV10 single point (22 atoms, 72 k-points, spin-polarised): 57 s on 16 vCPUs (AMD EPYC).", "Together these used 31 vCPU-minutes."]}}